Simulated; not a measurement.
{"formula": "CsHgPdF5", "space_group": "Imma", "property": "orbital make-up of the electronic states", "method": {"name": "r²SCAN, with Löwdin's projections of the states", "program": "our DFT code", "known_error": "In our tests on 61 crystals, our DFT code and VASP agreed within 0.05 eV on a centre and 1 point on a share nine times in ten, but another choice of orbitals often changes a share by 10 to 60% of itself, and typically moves a centre by 0.1 eV, or by 0.3 for an early metal's d and 0.7 for a metal's p."}, "notes": ["Our DFT code projects the states on free atoms' orbitals, made orthogonal by Löwdin's method, and our own script averages over energy, so counts and shares are approximate.", "A shell's centre is the mean energy of the middle 80% of its filled states, over all its element's atoms, and its marks are the means around their 10% and 90% points. Its count includes its share of the bonds, so a formally empty shell has one too.", "What a shell has below the lowest energy that is counted, as in the 2s bands of N, O and F, is left out, so its count can be short.", "Energies are from the valence-band top, and states are counted down to −12 eV, or −17 for Cs 5p and Hg 5d. A shell may have gaps between its marks, so its centre is a mean and needn't be a level. Weight in a distant band can pull a mark far out, and the centre too.", "The shares of the highest filled and the lowest empty state are means over any states that are degenerate with them. Those within 0.3 eV can differ, since a flatter band nearby can outweigh that state.", "The rest of the states lies in shells that aren't named, such as most elements' outer s, or in no orbital, as between the atoms. At the lowest empty state it is so large that the named shells are a poor description. Most metals' empty p shells aren't projected on, so their neighbours' counts and shares take in part of that weight.", "The empty d shell of Cs isn't projected on, so the other atoms' shares take in part of that weight.", "These states are calculated without spin–orbit coupling, which would split Cs 5p and Hg 5d.", "The remaining notes are on the crystal's structure and ground state.", "In our tests on compounds of Rh, Ir, Pd, Pt or Au with oxygen or a halogen, the gap in r²SCAN was typically 30 to 50% narrower than HSE06's, which may itself be too wide."], "values": {"filled_shells": {"Cs 5p": {"electrons_per_atom": 6.0, "centre_eV": -7.05, "lower_mark_eV": -7.4, "upper_mark_eV": -5.6}, "Hg 5d": {"electrons_per_atom": 9.9, "centre_eV": -5.7, "lower_mark_eV": -7.1, "upper_mark_eV": -3.0}, "Pd 4d": {"electrons_per_atom": 8.4, "centre_eV": -1.92, "lower_mark_eV": -5.8, "upper_mark_eV": -0.7}, "F 2p": {"electrons_per_atom": 5.7, "centre_eV": -4.53, "lower_mark_eV": -6.7, "upper_mark_eV": -2.6}}, "shares_within_0.3_eV_of_the_valence_band_top_percent": {"Pd 4d": 83, "F 2p": 10, "the rest": 7}, "shares_within_0.3_eV_of_the_conduction_band_bottom_percent": {"Pd 4d": 48, "F 2p": 27, "Hg 5d": 1, "the rest": 25}, "shares_of_the_highest_filled_state_percent": {"Pd 4d": 82, "F 2p": 11, "the rest": 7}, "shares_of_the_lowest_empty_state_percent": {"F 2p": 15, "Pd 4d": 6, "the rest": 79}}, "structure": {"cell": {"a": 6.825, "b": 8.027, "c": 10.769}, "sites": [["Cs", "4e", 0, 0.25, 0.6047], ["Hg", "4a", 0, 0, 0], ["Pd", "4c", 0.25, 0.25, 0.25], ["F", "4e", 0, 0.25, 0.9053], ["F", "16j", 0.2312, 0.0767, 0.3791]], "relaxed_in": "r²SCAN", "starting_structure": "a calculated one from the Open Quantum Materials Database"}, "ground_state": {"method": "r²SCAN", "program": "our DFT code", "energy_above_hull_meV_per_atom": 19, "magnetic_order": "none"}, "notes_on_the_results": {"notes": ["The highest energy at which Cs 5p holds most of the states is −7.05 eV, with no empty range between that and the next filled states."]}, "run_times": {"this_property": ["Our DFT code, r²SCAN single point with density of states (16 atoms, 5×5×5 k-mesh, 11×11×11 k-mesh for the density of states): 50 s on 16 vCPUs (Intel Xeon)."]}}